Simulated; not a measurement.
{"formula": "K3GaBi2", "space_group": "Ibam", "property": "effective masses", "method": {"name": "r²SCAN+rVV10 without spin–orbit coupling or phonons, as the bare bands' conductivity masses, averaged over each edge's carriers at 300 K", "program": "The DFT code and BoltzTraP2 26.3.1", "known_error": "In our tests on two lead chalcogenides, of whose gaps spin–orbit coupling takes much, masses without it were about four times the measured ones or more."}, "notes": ["A carrier's mass is the harmonic mean over directions.", "The distance to the next band is the least at one k-point, among the states within 0.1 eV of the edge.", "Coordinates of k are in the reciprocal axes of the conventional cell.", "The remaining notes are on the crystal's structure and ground state.", "The ground state's two gaps alone don't show whether spin–orbit coupling has inverted the bands.", "Without spin–orbit coupling, the gap in r²SCAN+rVV10 of a compound of Pb, Bi or Po can be far wider than the real one, as it is in PbTe and Bi₂Te₃.", "With spin–orbit coupling a gap in r²SCAN+rVV10 is usually too narrow, unless the bands are inverted, so it needn't be nearer the real one than the gap without."], "caution": "Some of these results are doubtful; see the notes after them.", "structure": {"cell": {"a": 8.753, "b": 14.612, "c": 7.405}, "sites": [["K", "4a", 0, 0, 0.25], ["K", "8j", 0.1847, 0.3269, 0], ["Ga", "4b", 0.5, 0, 0.25], ["Bi", "8j", 0.1888, 0.5929, 0]], "relaxed_in": "r²SCAN+rVV10", "starting_structure": "a calculated one from the Open Quantum Materials Database"}, "values": {"electron_mass_mₑ": 0.097, "electron_masses_by_direction_mₑ": {"along c": 0.088, "along a": 0.094, "along b": 0.11}, "electron_density_of_states_mass_mₑ": 0.089, "effective_density_of_conduction_states_at_300_K_per_cm3": 6.6e+17, "conduction_bottom_at": "Γ", "distance_to_the_next_conduction_band_eV": 0.74, "hole_mass_mₑ": 1.5, "hole_masses_by_direction_mₑ": {"along b": 0.91, "along c": 1.9, "along a": 2.9}, "hole_density_of_states_mass_mₑ": 3.2, "effective_density_of_valence_states_at_300_K_per_cm3": 1.4e+20, "valence_top_at": "near k = (0, 0, 0.25)", "distance_to_the_next_valence_band_eV": 0.0}, "ground_state": {"method": "r²SCAN+rVV10", "program": "dft", "energy_above_hull_meV_per_atom": 21, "magnetic_order": "none"}, "notes_on_the_results": {"notes": ["Spin–orbit coupling, which is left out, takes much of HSE06's gap, so the real masses may be far from these, and even several times lighter.", "Spin–orbit coupling may invert these bands, which would make these masses false.", "With spin–orbit coupling the valence top is at Γ, so the holes' masses may differ from these."]}, "run_times": {"this_property": ["r²SCAN+rVV10 single point with band energies, 6 runs (12 atoms, 72 k-points): from 10 s (bands at 30 k-points) to 36 s (bands at 255 k-points) on 16 vCPUs, summing to 2.3 min.", "BoltzTraP2, band interpolation and Boltzmann transport (12 atoms, 5 bands, 704 irreducible k-points): 11 s on 4 vCPUs (AMD EPYC).", "Together these used 37 vCPU-minutes."]}}